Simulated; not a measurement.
{"formula": "Sr3Ni2PuO9", "space_group": "P-3m1", "property": "magnetic ground state among collinear orders", "method": {"name": "r²SCAN+U (U = 2.4 eV on Ni)", "program": "dft", "known_error": "On oxides and halides with a U in our tests, it told rightly whether a magnet has a net moment or is an antiferromagnet in 158 of 184, missed measured ordered moments by 0.3 μB on average, and gave an order to 10 of 11 that really have none."}, "notes": ["The moments are spins alone, and a site's is that within a sphere whose radius is about 0.4 of its atom's shortest bond.", "A label such as O1 counts that element's sites, in the structure's order.", "The values with spin–orbit coupling rest on a further run, with no atom moved and the spins started along c. All the others leave it out. A small change in an actinide's spin doesn't show that the coupling matters little.", "The polarisation is averaged over about 0.1 eV.", "A partly filled 5f shell has several states in r²SCAN, and a calculation can end in one that is up to 0.1 eV per atom above the lowest, with another gap and another ranking of the magnetic orders.", "The moments on plutonium are the spins alone, without the orbital moment, which opposes the spin and is usually as large or larger. The real moments on plutonium, and their order, may be quite different, or they may vanish.", "The fillings of the 5f orbitals in these states weren't compared, so some of the difference between them may not be a coupling of the spins."], "caution": "Some of these results are doubtful; see the notes after them.", "values": {"magnetic_order": "ferromagnetic", "kind_of_order_is_decided_in_this_method": true, "net_moment_μB_per_formula_unit": 4.0, "magnetisation_T": 0.24, "site_moments_μB": {"Ni": 1.43, "Pu": 1.48, "O1": -0.13, "O2": -0.06}, "spin_polarisation_at_fermi_level_percent": 100, "whole_band_gap_of_the_insulating_spin_eV": 1.65, "with_spin_orbit": {"sizes_of_spin_moments_μB": {"Ni": 1.43, "Pu": 1.36}, "net_spin_moment_μB_per_formula_unit": 3.93}, "without_it_on_the_same_k_points": {"sizes_of_spin_moments_μB": {"Ni": 1.43, "Pu": 1.48}, "net_spin_moment_μB_per_formula_unit": 4.0}, "list_of_orders": [{"order": "parallel spins", "energy_meV_per_magnetic_atom": 0}, {"order": "spins opposed in 1/6 of the Ni–Ni pairs at 3.93 Å and 1/6 of the Ni–Pu pairs at 4.02 Å", "energy_meV_per_magnetic_atom": 34}, {"order": "spins opposed in none of the Ni–Ni pairs at 3.93 Å and half of the Ni–Pu pairs at 4.02 Å", "energy_meV_per_magnetic_atom": 56}, {"order": "Ni opposed to Pu (spins opposed in none of the Ni–Ni pairs at 3.93 Å and all of the Ni–Pu pairs at 4.02 Å) (0.8 μB on Pu)", "energy_meV_per_magnetic_atom": 100}, {"order": "spins opposed in all of the Ni–Ni pairs at 3.93 Å and all of the Ni–Pu pairs at 4.02 Å (0.9 μB on Pu)", "energy_meV_per_magnetic_atom": 325}]}, "structure": {"cell": {"a": 5.584, "c": 7.049}, "sites": [["Sr", "1a", 0, 0, 0], ["Sr", "2d", "1/3", "2/3", 0.282], ["Ni", "2d", "1/3", "2/3", 0.8409], ["Pu", "1b", 0, 0, 0.5], ["O", "3e", 0.5, 0, 0], ["O", "6i", 0.1664, 0.8336, 0.6682]], "relaxed_in": "r²SCAN+U (U = 2.4 eV on Ni)", "starting_structure": "a calculated one from the Alexandria database"}, "ground_state": {"method": "r²SCAN+U", "program": "dft", "energy_above_hull_meV_per_atom": 28}, "notes_on_the_results": {"notes": ["By their coarse meshes of k-points, the list's energies can be several meV off.", "The pairs that O bridges at over 140° are Ni–O–Ni at 3.93 Å (180°); and Ni–O–Pu at 4.02 Å (179°).", "This is the lowest state found from 13 collinear starts. The list's distances and energies, per Ni or Pu atom, are from rougher runs with fewer k-points, on the structure relaxed from parallel spins. With the two compared states relaxed and with the full k-points, the best other state of short period (spins opposed in none of the Ni–Ni pairs at 3.93 Å and half of Ni–Pu at 4.02 Å) lies 52 meV per Ni or Pu atom higher. An order that turns over less often, as with two layers up and two down, or unevenly, as with one spin in four, lies closer to parallel spins, at +28 meV per Ni or Pu atom with the full k-points, but isn't counted as the best other state. The list leaves out further states, from +80 up.", "The Ni ions lie on a symmetry axis and, by a rough count from the net moment, may have their d level partly filled, and no run started from a Jahn–Teller distortion that alternates from ion to ion. So r²SCAN+U could have missed a gap that needs such a distortion, or an order of the orbitals or charges.", "The electrons with a U may settle in several states, and this is the lowest that a search found in this cell.", "It is a half-metal, with its gap in the minority spin. r²SCAN puts the filled 5f levels of plutonium too high and the empty ones too low, which can close a gap, and then makes its magnetic order and spin polarisation unreliable.", "The crystal comes out as a metal with its U, which suits insulators: a U favours moments, and an order of charges or orbitals that would open a gap can be missed.", "Spin–orbit coupling takes the ground state's density of states at the Fermi level from 0.14 to 0.17 per eV per atom."]}}